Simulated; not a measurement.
{"formula": "Sc3Sn", "space_group": "P6_3/mmc", "property": "magnetic moments under pressure", "method": {"name": "r²SCAN, from cells of slightly less and more volume with the shape and atoms relaxed, at 0 K", "program": "dft", "known_error": "In our tests of r²SCAN on three strongly magnetic metals, the net moment's fall with pressure was within 12% of the measured one in two of them, but three times too small in YFe₂, and in 29 crystals whose d ln m/d ln V was 1 or more, another meta-GGA found no magnetic order in half, and typically differed by a factor of two in the rest."}, "notes": ["The values leave out spin–orbit coupling.", "The remaining notes are on the crystal's structure and ground state.", "r²SCAN can give a metal moments that are too large, or that the real one lacks, and can choose the wrong order."], "caution": "The crystal's structure or ground state is in some doubt; see the notes after the results.", "structure": {"cell": {"a": 6.364, "c": 5.197}, "sites": [["Sc", "6h", 0.8309, 0.6618, 0.25], ["Sn", "2c", "1/3", "2/3", 0.25]], "relaxed_in": "r²SCAN", "starting_structure": "a calculated one from the Materials Project"}, "values": {"log_moment_slope_with_log_volume": 0.41, "hydrostatic_bulk_modulus_GPa": 71.9}, "ground_state": {"method": "r²SCAN", "program": "dft", "energy_above_hull_meV_per_atom": 0, "magnetic_order": "ferromagnetic"}, "notes_on_the_results": {"notes": ["With 2% less and more volume (steps of 0.02 in ln V), and the shape and atoms relaxed, in the same magnetic order, the pressure changes by +1.49 and −1.38 GPa, which is a bulk modulus of 71.9 GPa. Each 1% of volume changes a by 0.33% and c by 0.34%.", "The integral of the spin density's size, which is 0.66 μB per atom, changes by −0.81% when squeezed and by +0.85% when stretched, so d ln m/d ln V is 0.41. The net moment changes by −0.014 and +0.015 μB per formula unit.", "The remaining notes are on the crystal's structure and ground state.", "Learned potentials relaxed some other structures of this formula and put them higher, and DFT didn't calculate them, so one may still be lower."]}, "run_times": {"this_property": ["r²SCAN relaxation in a fixed cell, 5 runs (8 atoms, 640 k-points, spin-polarised): from 12 s (1 step) to 17 s (3 steps) on 16 vCPUs (AMD EPYC), summing to 71 s."]}}